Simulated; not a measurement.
{"formula": "Ba4BiSbO", "space_group": "I4mm", "property": "band gap", "method": {"name": "HSE06, without phonons or spin–orbit coupling, but for the values that name the coupling", "program": "dft", "known_error": "In our tests on 56 compounds of Tl, Pb or Bi, HSE06 without spin–orbit coupling missed the measured gap by 0.5 eV on average, and was usually too wide."}, "notes": ["The change that spin–orbit coupling makes to the gap is from HSE06 made self-consistent with it.", "In our tests on 16 gaps under 4 eV, HSE06 with the coupling was 0.2 eV narrower than measured on average, and it can be 1 eV narrower in an ionic crystal.", "Coordinates of k are in the reciprocal axes of the conventional cell.", "The remaining notes are on the crystal's structure and ground state.", "The ground state's two gaps alone don't show whether spin–orbit coupling has inverted the bands."], "caution": "Some of these results are doubtful; see the notes after them.", "values": {"band_gap_eV": 1.12, "gap_type": "direct", "valence_top_at": "zone-boundary point k = (0, 0, 1)", "conduction_bottom_at": "zone-boundary point k = (0, 0, 1)", "least_direct_gap_eV": 1.12, "band_gap_with_spin_orbit_eV": 0.7, "least_direct_gap_with_spin_orbit_eV": 0.7}, "structure": {"cell": {"a": 5.237, "c": 18.701}, "sites": [["Ba", "2a", 0, 0, 0], ["Ba", "2a", 0, 0, 0.3462], ["Ba", "4b", 0, 0.5, 0.1625], ["Bi", "2a", 0, 0, 0.8028], ["Sb", "2a", 0, 0, 0.5291], ["O", "2a", 0, 0, 0.1426]], "relaxed_in": "r²SCAN+rVV10", "starting_structure": "a calculated one, made by putting other elements into a structure from the Materials Project or the Crystallography Open Database and relaxing it with the learned potential PET-OMat"}, "ground_state": {"method": "r²SCAN+rVV10", "program": "dft", "energy_above_hull_meV_per_atom": 0, "band_gap_eV": 0.89, "band_gap_with_spin_orbit_eV": 0.51, "magnetic_order": "none"}, "notes_on_the_results": {"notes": ["In so narrow a gap the coupling may have inverted the bands, which this calculation doesn't check."]}, "run_times": {"this_property": ["HSE06 single point with band energies, 2 runs (7 atoms): 13 s (32 k-points, bands at 1 k-point) and 17 s (75 k-points, bands at 2 k-points) on 16 vCPUs (AMD EPYC).", "HSE06+SOC single point with band energies (7 atoms, 75 k-points, bands at 1 k-point): 5.7 min on 16 vCPUs (Intel Xeon).", "Together these used 99 vCPU-minutes."]}}